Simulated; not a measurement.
{"formula": "C5H11NO2S", "space_group": "C2/c", "property": "electric field gradients and quadrupole couplings", "method": {"name": "r²SCAN+rVV10", "program": "dft", "known_error": "In our tests on 74 crystals, 83 quadrupole couplings of various elements lay typically 10% from the measured ones, and within 25% four times in five, though small ones can be far off."}, "notes": ["The gradients are for atoms at rest. Vzz is the tensor's principal value of largest size. A coupling is the size of eQVzz/h, for the isotope's tabulated quadrupole moment Q (Stone, IAEA, INDC(NDS)-0833, 2021). A site's number counts its element's sites in the structure's order.", "Our tests had no ²H, and no ¹⁴N in a molecule. Where water or a CH₃, NH₃ or NH₄ group turns, a measured coupling is an average, and can be far smaller.", "The remaining notes are on the crystal's structure and ground state.", "In a crystal of molecules, the gap in r²SCAN+rVV10 was typically 35 to 45% narrower than by G₀W₀ in our tests."], "caution": "Some of these results are doubtful; see the notes after them.", "structure": {"cell": {"a": 30.525, "b": 4.664, "c": 9.729, "beta": 92.97}, "sites": [["C", "8f", 0.0422, 0.1584, 0.1075], ["C", "8f", 0.1087, 0.1829, 0.928], ["C", "8f", 0.1292, 0.3201, 0.8047], ["C", "8f", 0.1738, 0.1928, 0.7739], ["C", "8f", 0.1943, 0.374, 0.6632], ["H", "8f", 0.0092, 0.2249, 0.1313], ["H", "8f", 0.0423, 0.073, 0.591], ["H", "8f", 0.0649, 0.2156, 0.1935], ["H", "8f", 0.1044, 0.0486, 0.4146], ["H", "8f", 0.1075, 0.2969, 0.7122], ["H", "8f", 0.1294, 0.2176, 0.0219], ["H", "8f", 0.1335, 0.4503, 0.3246], ["H", "8f", 0.171, 0.0291, 0.2394], ["H", "8f", 0.1962, 0.0316, 0.965], ["H", "8f", 0.2017, 0.3942, 0.9485], ["H", "8f", 0.236, 0.164, 0.8693], ["O", "8f", 0.1866, 0.3017, 0.5394], ["O", "8f", 0.2157, 0.4102, 0.2036], ["N", "8f", 0.2039, 0.1965, 0.8987], ["S", "8f", 0.0557, 0.3439, 0.9526]], "relaxed_in": "r²SCAN+rVV10", "starting_structure": "a measured one from the Crystallography Open Database"}, "values": {"sites": {"C1": {"Vzz_1e21_V_per_m2": 2.56, "asymmetry": 0.11}, "C2": {"Vzz_1e21_V_per_m2": 2.06, "asymmetry": 0.4}, "C3": {"Vzz_1e21_V_per_m2": -1.01, "asymmetry": 0.98}, "C4": {"Vzz_1e21_V_per_m2": 3.28, "asymmetry": 0.23}, "C5": {"Vzz_1e21_V_per_m2": 3.85, "asymmetry": 0.23}, "H1": {"Vzz_1e21_V_per_m2": 2.81, "asymmetry": 0.04, "isotope": "2H", "quadrupole_coupling_size_MHz": 0.194, "highest_NQR_line_MHz": 0.148}, "H2": {"Vzz_1e21_V_per_m2": 2.75, "asymmetry": 0.03, "isotope": "2H", "quadrupole_coupling_size_MHz": 0.19, "highest_NQR_line_MHz": 0.144}, "H3": {"Vzz_1e21_V_per_m2": 2.81, "asymmetry": 0.03, "isotope": "2H", "quadrupole_coupling_size_MHz": 0.194, "highest_NQR_line_MHz": 0.147}, "H4": {"Vzz_1e21_V_per_m2": 2.7, "asymmetry": 0.03, "isotope": "2H", "quadrupole_coupling_size_MHz": 0.187, "highest_NQR_line_MHz": 0.141}, "H5": {"Vzz_1e21_V_per_m2": 2.68, "asymmetry": 0.03, "isotope": "2H", "quadrupole_coupling_size_MHz": 0.185, "highest_NQR_line_MHz": 0.14}, "H6": {"Vzz_1e21_V_per_m2": 2.73, "asymmetry": 0.04, "isotope": "2H", "quadrupole_coupling_size_MHz": 0.189, "highest_NQR_line_MHz": 0.144}, "H7": {"Vzz_1e21_V_per_m2": 2.7, "asymmetry": 0.04, "isotope": "2H", "quadrupole_coupling_size_MHz": 0.187, "highest_NQR_line_MHz": 0.142}, "H8": {"Vzz_1e21_V_per_m2": 2.65, "asymmetry": 0.06, "isotope": "2H", "quadrupole_coupling_size_MHz": 0.183, "highest_NQR_line_MHz": 0.14}, "H9": {"Vzz_1e21_V_per_m2": 2.49, "asymmetry": 0.05, "isotope": "2H", "quadrupole_coupling_size_MHz": 0.172, "highest_NQR_line_MHz": 0.131}, "H10": {"Vzz_1e21_V_per_m2": 2.28, "asymmetry": 0.06, "isotope": "2H", "quadrupole_coupling_size_MHz": 0.157, "highest_NQR_line_MHz": 0.12}, "H11": {"Vzz_1e21_V_per_m2": 2.29, "asymmetry": 0.07, "isotope": "2H", "quadrupole_coupling_size_MHz": 0.158, "highest_NQR_line_MHz": 0.121}, "O1": {"Vzz_1e21_V_per_m2": -12.1, "asymmetry": 0.58, "isotope": "17O", "quadrupole_coupling_size_MHz": 7.51, "highest_NQR_line_MHz": 2.13}, "O2": {"Vzz_1e21_V_per_m2": -12.9, "asymmetry": 0.44, "isotope": "17O", "quadrupole_coupling_size_MHz": 8.0, "highest_NQR_line_MHz": 2.32}, "N": {"Vzz_1e21_V_per_m2": 2.84, "asymmetry": 0.13, "Vzz_axis": "towards a neighbouring C", "isotope": "14N", "quadrupole_coupling_size_MHz": 1.4, "highest_NQR_line_MHz": 1.1}, "S": {"Vzz_1e21_V_per_m2": -26.9, "asymmetry": 0.59, "isotope": "33S", "quadrupole_coupling_size_MHz": 45.2, "highest_NQR_line_MHz": 23.9}}}, "ground_state": {"method": "r²SCAN+rVV10", "program": "dft", "energy_above_hull_meV_per_atom": 96, "magnetic_order": "none"}, "notes_on_the_results": {"notes": ["Among the atoms of N, Vzz lies along 2 different directions.", "By Löwdin's projections, N's p orbital along the axis of Vzz holds 1.26 electrons, and the two across it 1.42 each on average. These counts move charge from anions to cations, so they compare only between sites with like neighbours, and to about 0.03 electron. In our tests an imbalance of under 0.2 electron followed the gradient poorly.", "Where the asymmetry is near 1, Vzz's sign and axis say little."]}, "run_times": {"this_property": ["r²SCAN+rVV10 single point with electric field gradients (80 atoms, 60 k-points): 14 s on 16 vCPUs (AMD EPYC).", "r²SCAN+rVV10 single point (80 atoms, 60 k-points): 37 s on 16 vCPUs (AMD EPYC).", "Together these used 14 vCPU-minutes."]}}